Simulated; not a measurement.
{"material": "amorphous SiO₂/largely crystalline HfO₂ with an oxide layer of 75% Ba and 25% Pb", "family": "dipole layers between amorphous silica and largely crystalline hafnia", "design": {"dopant": "Pb", "codopant": "Ba", "share": 75}, "added_cations_1e14_per_cm2": {"Ba": 5.44, "Pb": 1.81}, "method": "Learned potentials made this structure. NEP89 quenched the two films, and PET-MAD relaxed them, and then, with every mass set to 25 u, melted the middle of the stack at 5000 K, held it at 3200 K for 4.5 ps, cooled it to 1400 K in 9 ps and then to 100 K, and relaxed it. r²SCAN at 500 eV (PAW, Γ point, dipole correction) then relaxed it for up to 12 steps, towards 0.12 eV/Å. Atoms tagged 0 stayed where the potentials put them, and those tagged 2 moved as one body. The undoped stacks' and crystalline oxides' values were calculated beforehand in the DFT code, with the same PAW files. A threshold shift is the vacuum step of a blank, which is the same stack with a layer of HfO₂, less this stack's.", "check_against_measurements": "This method missed its check: for six elements, differences between mean shifts were 0.32 V off, where 0.25 was allowed and predicting no change gives 0.44. That supports a large change's direction, and not its size. The other quantities are unchecked. No measured shift was compared for Ba. No measured shift was compared for Pb.", "limits": "There is no silicon channel, gate metal or fixed charge, and the layer was put at the interface by hand. The potentials have no explicit long-range electrostatics. PET-MAD's energies favour large dipoles more than r²SCAN's do, so it probably exaggerates differences between layers. The slab's free faces can set its gap. The melt's height is fixed by an assumed volume for each oxide, which the added thickness mostly repeats.", "note": "This is one small glass. Its step scatters from glass to glass by 0.6 to 1.2 V, depending on the layer, so only the mean of many is a prediction. A state's shares are as the DFT code divides it among the atoms, and another division would give other shares.", "zero_of_the_shifts": "The blank only adds HfO₂ to HfO₂, which should shift nothing, yet its vacuum step lies 0.26 ± 0.05 V from that of the stack with no layer, for an unknown cause. So the zero of these shifts is unsure by about that much, and those from the blank were mostly more negative than the measured ones.", "threshold_shift_of_all_cells_V": {"mean": -1.368, "standard_error": 0.085, "cells": 128, "mean_from_the_stack_with_no_layer": -1.103}, "r2SCAN": {"vacuum_step_hafnia_less_silica_eV": 0.307, "slab_gap_eV": 3.409, "highest_filled_state_shares": {"Si": 0.01, "O": 0.72, "Hf": 0.04, "Pb": 0.23, "Ba": 0.01}, "lowest_empty_state_shares": {"Si": 0.18, "O": 0.63, "Hf": 0.05, "Pb": 0.01, "Ba": 0.14}, "threshold_shift_V": -1.933, "largest_force_left_eV_per_angstrom": 0.654, "dopants": {"Ba": {"effective_coordination_number": 4.87, "oxygen_bond_angstrom": 2.674, "share_of_its_oxygens_on_Si": 0.52, "share_of_its_oxygens_on_Hf": 0.52}, "Pb": {"effective_coordination_number": 4.68, "oxygen_bond_angstrom": 2.408, "share_of_its_oxygens_on_Si": 0.18, "share_of_its_oxygens_on_Hf": 0.91}}, "Si_O_Si_bridges": 44, "oxygens_on_one_Si": 8, "O_O_bonds": 0}, "structure_from_the_learned_potentials": {"cell_angstrom": [10.5, 10.5, 30.0], "elements": "Si Si O O Si O O Si O Si Si Si O O O O Si Si O O O O Si O O O O O Si O Si O O O O O Si O Si O Si O O O O O O O O O Si O Si Si Si Si O Si O O O O O Si Si O O O O O O Si O O O O O O Hf O O O O O Hf O O Hf O Hf O O Hf O O O Hf Hf O Hf Hf O O Hf O O O O Hf Hf O Hf Hf Hf O O O O Hf O O O O O O O Hf O Hf Hf O O Hf O O O O Hf Hf Hf O Hf O O O Pb O O Ba O O Ba O Ba Pb Ba Ba O O Ba", "tags": "1001111011100101110100101010010110101001110001111110100011100001001110101122122121122222211111211212222112122221212111122211111121222121212111221111111111111111", "positions_angstrom": [[0.509, 4.673, 15.399], [10.06, 7.42, 6.455], [2.42, 7.739, 7.594], [1.127, 6.919, 9.725], [0.098, 2.028, 13.556], [0.913, 3.52, 9.678], [3.579, 7.896, 9.932], [6.4, 3.985, 7.002], [2.887, 5.808, 11.614], [2.636, 1.547, 12.194], [7.244, 2.219, 11.794], [7.18, 6.887, 6.149], [9.618, 8.591, 7.507], [3.206, 3.068, 11.992], [2.889, 2.609, 8.518], [0.464, 9.572, 9.829], [10.305, 3.573, 10.843], [7.636, 4.088, 9.775], [6.654, 5.325, 6.059], [10.178, 5.087, 11.463], [2.307, 5.9, 5.798], [6.117, 7.909, 5.418], [3.926, 4.484, 11.652], [0.992, 3.598, 6.992], [4.318, 4.431, 10.066], [8.722, 7.001, 5.589], [9.436, 7.663, 10.998], [6.251, 1.048, 8.566], [8.091, 9.01, 7.872], [8.132, 6.464, 12.75], [3.432, 8.661, 8.444], [2.088, 0.91, 10.779], [3.762, 0.469, 12.634], [0.709, 1.144, 8.439], [6.564, 3.256, 10.665], [4.889, 4.062, 7.571], [8.942, 6.128, 11.442], [2.571, 5.163, 8.272], [4.986, 8.916, 6.043], [0.806, 6.075, 14.631], [1.572, 0.194, 9.427], [9.785, 0.791, 14.12], [0.806, 8.001, 5.551], [0.138, 6.085, 7.216], [6.625, 2.439, 6.42], [6.07, 1.48, 12.666], [7.806, 0.999, 10.838], [1.934, 4.17, 16.024], [0.126, 2.484, 11.959], [7.844, 5.625, 10.32], [2.395, 7.044, 10.745], [2.778, 10.134, 8.436], [0.384, 8.139, 10.514], [1.266, 2.675, 8.327], [3.678, 4.028, 8.638], [6.469, 0.862, 6.941], [5.005, 5.008, 12.702], [5.3, 0.074, 12.373], [8.993, 3.266, 9.964], [7.447, 4.266, 8.201], [7.717, 10.283, 6.885], [4.834, 8.659, 7.65], [3.55, 8.438, 5.357], [6.81, 0.22, 9.852], [1.484, 5.181, 7.046], [7.299, 7.582, 7.635], [1.724, 1.572, 13.54], [7.659, 9.406, 9.378], [8.193, 3.018, 12.738], [5.354, 0.035, 6.016], [5.536, 10.207, 10.742], [2.321, 7.546, 5.979], [4.643, 8.057, 16.313], [6.795, 4.882, 16.812], [3.601, 4.405, 24.592], [6.046, 7.899, 24.64], [5.01, 2.756, 18.552], [6.366, 6.148, 22.828], [7.483, 0.9, 23.108], [2.472, 4.408, 20.893], [3.645, 6.144, 22.632], [5.135, 9.827, 18.702], [4.925, 5.9, 18.618], [8.9, 9.647, 22.631], [7.484, 4.399, 23.114], [8.854, 7.9, 24.589], [3.6, 0.9, 24.583], [2.235, 7.897, 23.11], [6.041, 0.895, 24.633], [8.898, 6.072, 20.534], [7.602, 2.729, 18.87], [5.717, 9.249, 13.141], [8.645, 9.702, 20.333], [4.722, 7.892, 20.317], [8.848, 0.902, 24.584], [4.978, 4.376, 20.596], [1.312, 8.007, 19.415], [10.148, 6.147, 24.217], [8.265, 7.241, 15.394], [2.235, 4.399, 23.114], [4.9, 9.645, 24.211], [6.365, 2.65, 22.826], [1.12, 9.648, 22.83], [3.814, 2.672, 20.419], [5.064, 1.03, 20.517], [6.045, 4.394, 24.643], [1.073, 0.752, 17.176], [8.894, 2.653, 22.632], [4.897, 6.146, 24.219], [2.231, 0.899, 23.112], [3.644, 2.655, 22.633], [5.279, 7.855, 18.2], [7.486, 7.897, 23.113], [6.257, 4.354, 18.962], [1.116, 6.147, 22.822], [7.907, 0.941, 21.037], [6.171, 0.969, 16.633], [7.913, 7.925, 20.946], [8.82, 2.787, 20.521], [8.852, 4.405, 24.589], [3.648, 9.645, 22.627], [1.114, 2.648, 22.822], [10.099, 6.991, 19.176], [7.98, 10.392, 18.616], [2.5, 2.414, 18.893], [7.562, 4.388, 21.011], [6.27, 1.026, 18.582], [2.557, 9.566, 18.977], [10.147, 9.647, 24.219], [3.749, 6.05, 20.412], [0.796, 7.895, 24.639], [0.791, 0.899, 24.641], [4.897, 2.648, 24.218], [2.492, 0.86, 20.968], [0.795, 4.395, 24.64], [7.776, 5.725, 18.986], [3.604, 7.898, 24.582], [1.27, 0.788, 19.116], [10.146, 2.648, 24.216], [8.234, 6.207, 17.063], [10.074, 4.43, 20.526], [3.976, 9.817, 20.472], [6.371, 9.646, 22.82], [8.894, 6.15, 22.631], [1.537, 8.094, 11.737], [6.546, 9.24, 15.636], [7.117, 7.881, 17.68], [2.251, 7.769, 21.068], [9.209, 1.672, 16.737], [9.786, 4.878, 16.494], [0.07, 9.671, 19.893], [5.993, 7.408, 11.379], [10.427, 3.375, 14.497], [3.246, 1.869, 16.403], [1.107, 4.397, 18.819], [9.955, 8.289, 14.048], [7.186, 4.621, 14.27], [10.19, 1.952, 19.362], [2.447, 6.475, 18.813], [3.348, 6.181, 15.179]]}, "structure_after_r2SCAN": {"cell_angstrom": [10.5, 10.5, 30.0], "elements": "Si Si O O Si O O Si O Si Si Si O O O O Si Si O O O O Si O O O O O Si O Si O O O O O Si O Si O Si O O O O O O O O O Si O Si Si Si Si O Si O O O O O Si Si O O O O O O Si O O O O O O Hf O O O O O Hf O O Hf O Hf O O Hf O O O Hf Hf O Hf Hf O O Hf O O O O Hf Hf O Hf Hf Hf O O O O Hf O O O O O O O Hf O Hf Hf O O Hf O O O O Hf Hf Hf O Hf O O O Pb O O Ba O O Ba O Ba Pb Ba Ba O O Ba", "tags": "1001111011100101110100101010010110101001110001111110100011100001001110101122122121122222211111211212222112122221212111122211111121222121212111221111111111111111", "positions_angstrom": [[0.541, 4.571, 15.514], [10.06, 7.42, 6.455], [2.42, 7.739, 7.594], [1.128, 6.923, 9.707], [0.091, 2.105, 13.523], [0.899, 3.536, 9.66], [3.566, 7.909, 9.934], [6.4, 3.985, 7.002], [2.916, 5.81, 11.587], [2.641, 1.561, 12.184], [7.234, 2.254, 11.792], [7.18, 6.887, 6.149], [9.618, 8.591, 7.507], [3.194, 3.086, 11.986], [2.889, 2.609, 8.518], [0.477, 9.566, 9.835], [10.283, 3.606, 10.821], [7.601, 4.092, 9.783], [6.654, 5.325, 6.059], [10.155, 5.123, 11.43], [2.307, 5.9, 5.798], [6.117, 7.909, 5.418], [3.95, 4.482, 11.642], [0.992, 3.598, 6.992], [4.318, 4.42, 10.051], [8.722, 7.001, 5.589], [9.4, 7.652, 10.918], [6.251, 1.048, 8.566], [8.091, 9.01, 7.872], [8.171, 6.514, 12.785], [3.432, 8.661, 8.444], [2.1, 0.923, 10.767], [3.776, 0.503, 12.635], [0.709, 1.144, 8.439], [6.528, 3.218, 10.616], [4.889, 4.062, 7.571], [8.9, 6.148, 11.435], [2.571, 5.163, 8.272], [4.986, 8.916, 6.043], [0.897, 6.078, 15.033], [1.574, 0.194, 9.43], [9.71, 0.953, 14.148], [0.806, 8.001, 5.551], [0.138, 6.085, 7.216], [6.625, 2.439, 6.42], [6.103, 1.499, 12.701], [7.817, 1.027, 10.846], [1.874, 3.896, 16.157], [0.111, 2.504, 11.918], [7.766, 5.619, 10.37], [2.387, 7.04, 10.743], [2.778, 10.134, 8.436], [0.364, 8.128, 10.507], [1.266, 2.675, 8.327], [3.678, 4.028, 8.638], [6.469, 0.862, 6.941], [5.096, 4.984, 12.616], [5.323, 0.092, 12.423], [8.98, 3.301, 9.936], [7.447, 4.266, 8.201], [7.717, 10.283, 6.885], [4.834, 8.659, 7.65], [3.55, 8.438, 5.357], [6.818, 0.233, 9.872], [1.484, 5.181, 7.046], [7.299, 7.582, 7.635], [1.691, 1.563, 13.505], [7.671, 9.432, 9.368], [8.175, 3.137, 12.67], [5.354, 0.035, 6.016], [5.564, 10.222, 10.786], [2.321, 7.546, 5.979], [5.063, 7.874, 16.852], [6.823, 4.709, 16.968], [3.276, 4.138, 24.499], [5.721, 7.632, 24.546], [4.787, 2.581, 18.523], [6.041, 5.88, 22.734], [7.158, 0.632, 23.014], [2.158, 4.132, 20.82], [3.32, 5.877, 22.538], [5.558, 9.391, 19.26], [4.629, 5.684, 18.554], [8.574, 9.38, 22.538], [7.158, 4.131, 23.02], [8.528, 7.633, 24.495], [3.275, 0.633, 24.49], [1.909, 7.629, 23.016], [5.716, 0.628, 24.539], [8.577, 5.812, 20.503], [7.389, 2.558, 18.803], [5.702, 9.284, 13.227], [8.281, 9.453, 20.042], [4.488, 7.522, 20.464], [8.522, 0.634, 24.491], [4.675, 4.157, 20.557], [1.018, 7.738, 19.313], [9.822, 5.88, 24.123], [8.349, 6.847, 15.538], [1.909, 4.132, 23.02], [4.574, 9.378, 24.118], [6.04, 2.382, 22.732], [0.794, 9.381, 22.736], [3.515, 2.442, 20.353], [4.754, 0.839, 20.441], [5.72, 4.127, 24.55], [0.845, 0.351, 17.148], [8.568, 2.386, 22.538], [4.572, 5.879, 24.126], [1.906, 0.632, 23.019], [3.319, 2.388, 22.54], [5.797, 7.471, 18.673], [7.161, 7.63, 23.02], [6.024, 4.138, 18.944], [0.79, 5.88, 22.729], [7.561, 0.658, 20.876], [5.534, 0.542, 16.815], [7.581, 7.704, 20.831], [8.587, 2.505, 20.447], [8.526, 4.138, 24.496], [3.322, 9.378, 22.534], [0.789, 2.381, 22.729], [9.798, 6.582, 19.003], [7.898, 10.472, 18.36], [2.283, 2.064, 18.792], [7.276, 4.14, 20.883], [6.051, 0.859, 18.687], [2.435, 9.231, 18.969], [9.821, 9.38, 24.125], [3.43, 5.787, 20.331], [0.471, 7.628, 24.546], [0.465, 0.632, 24.548], [4.571, 2.381, 24.125], [2.225, 0.569, 20.905], [0.469, 4.128, 24.546], [7.193, 5.857, 19.098], [3.278, 7.631, 24.488], [1.063, 0.458, 19.08], [9.82, 2.381, 24.123], [8.337, 6.032, 17.254], [9.741, 4.188, 20.44], [3.823, 9.505, 20.473], [6.045, 9.379, 22.726], [8.568, 5.882, 22.538], [1.501, 8.06, 11.743], [6.648, 9.18, 16.042], [7.596, 7.917, 17.878], [1.881, 7.416, 20.961], [9.142, 1.59, 16.661], [9.779, 4.601, 16.6], [-0.253, 9.341, 19.754], [5.898, 7.391, 11.584], [10.489, 3.51, 14.371], [3.043, 1.535, 16.308], [0.838, 4.031, 18.778], [9.979, 8.042, 14.199], [7.156, 4.643, 14.345], [10.036, 1.688, 19.397], [2.109, 6.196, 18.668], [3.368, 6.08, 16.252]]}, "run_times": ["melt and quench of 2 cells with the learned potential PET-MAD, 64 runs (160 atoms): 2,989 to 5,808 s each on 4 vCPUs (AMD EPYC, Intel Xeon).", "r²SCAN relaxation, 128 runs (160 atoms): 133 to 1,210 s each on 16 vCPUs (AMD EPYC, Intel Xeon).", "HSE06 single point, 4 runs (160 atoms): 426 to 1,100 s each on 16 vCPUs (AMD EPYC, Intel Xeon)."]}